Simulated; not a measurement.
{"formula": "ZrNiCd", "space_group": "Cmcm", "property": "Bader charges", "method": {"name": "r²SCAN, with Bader's analysis of the density", "program": "our DFT code", "known_error": "In our tests on over 100 crystals, our DFT code's and VASP's mean charges of an element differed by 0.01 e in the median, and by about 0.3 e at most, in perchlorates, where our DFT code's match a calculation with all the electrons."}, "notes": ["A Bader charge is not an oxidation state: in a salt it's usually smaller, and in an alloy it also counts how the atoms share the space.", "Our own script averages the atoms' charges, and gives any maximum of the density on a bond between two like atoms of a non-metal or metalloid to those atoms.", "Electrons between the atoms, as in an electride, count as an atom's unless the density has a maximum there."], "values": {"mean_charges_e": {"Zr": 1.49, "Ni": -1.16, "Cd": -0.33}, "mean_basin_volumes_Å3": {"Zr": 14.9, "Ni": 16.2, "Cd": 22.6}}, "structure": {"cell": {"a": 3.268, "b": 16.439, "c": 3.997}, "sites": [["Zr", "4c", 0, 0.0852, 0.25], ["Ni", "4c", 0, 0.4548, 0.25], ["Cd", "4c", 0, 0.2944, 0.25]], "relaxed_in": "r²SCAN", "starting_structure": "a calculated one from the Open Quantum Materials Database"}, "ground_state": {"method": "r²SCAN", "program": "our DFT code", "energy_above_hull_meV_per_atom": 0, "magnetic_order": "none"}, "run_times": {"this_property": ["Our DFT code, r²SCAN single point with Bader charges (6 atoms, 810 k-points): 47 s on 4 vCPUs (Intel Xeon)."]}}